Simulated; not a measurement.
{"material": "amorphous Si₅₂Al₂₈P₂₀ oxide", "nominal_atomic_percent": {"Al": 9.46, "O": 66.22, "P": 6.76, "Si": 17.57}, "how_its_cells_were_made": "The learned potential PET-MAD-S 1.6 cooled 6 melts of about 99 atoms (starting temperature 3800 to 4500 K) at 83 to 99 K/ps, with its pressure corrected to DFT's, to 45% of their starting temperature, and then to 300 K in a few ps. VASP, in r²SCAN+rVV10 without spin, then relaxed each glass's atoms and volume at 0 K. Springs kept the hot anions from pairing. So fast a quench leaves more disorder than a real glass has, and the composition may really crystallise or unmix.", "cell": "Number 1 of 6. One cell's values scatter about the glass's.", "atoms_in_the_cell": {"Al": 9, "O": 65, "P": 7, "Si": 17}, "structure": {"method": "A learned potential's quench, last relaxed in r²SCAN+rVV10 by our DFT code.", "cubic_cell_side_angstrom": 11.385, "positions_angstrom": {"Al": [[8.36, 5.66, 9.68], [2.31, 4.91, 3.41], [11.01, 7.47, 1.25], [4.83, 8.15, 4.63], [6.73, 11.14, 5.2], [4.57, 3.54, 4.24], [5.68, 1.75, 11.22], [9.12, 10.15, 7.94], [2.42, 0.62, 5.4]], "O": [[10.31, 6.15, 5.16], [6.12, 0.65, 6.84], [10.61, 10.78, 7.2], [5.02, 3.04, 7.48], [6.72, 1.43, 1.17], [6.22, 1.32, 9.59], [1.85, 6.79, 8.41], [0.09, 6.23, 0.16], [3.29, 0.13, 4.0], [8.2, 10.29, 5.75], [10.42, 0.97, 4.24], [0.28, 5.03, 7.09], [5.19, 5.66, 7.86], [1.35, 10.65, 5.82], [4.33, 4.69, 5.55], [8.26, 5.49, 3.59], [7.17, 0.49, 3.72], [1.33, 1.91, 5.13], [0.27, 2.51, 2.66], [0.91, 8.72, 1.58], [7.59, 4.54, 1.17], [9.8, 10.16, 9.62], [4.22, 0.85, 0.08], [9.12, 0.89, 1.93], [3.49, 8.83, 3.77], [3.09, 3.41, 3.41], [4.72, 7.97, 8.98], [9.69, 4.79, 10.27], [10.82, 3.65, 4.9], [0.91, 4.9, 2.32], [0.13, 3.57, 0.36], [3.51, 1.01, 6.67], [9.33, 10.08, 3.3], [0.25, 8.43, 9.69], [4.08, 9.62, 10.99], [10.04, 8.58, 0.21], [7.89, 2.85, 3.14], [10.16, 7.09, 2.66], [5.46, 3.54, 0.13], [5.59, 4.56, 3.15], [0.91, 4.65, 9.56], [1.48, 5.45, 4.83], [8.21, 7.47, 9.63], [9.91, 4.21, 2.1], [2.56, 9.37, 8.86], [2.31, 10.79, 1.17], [5.63, 7.07, 3.43], [5.49, 9.95, 4.62], [0.12, 11.05, 2.22], [4.95, 10.56, 8.66], [4.72, 10.45, 2.04], [5.27, 2.13, 4.97], [8.51, 7.92, 4.55], [0.29, 10.42, 11.2], [9.19, 8.41, 7.52], [8.48, 5.91, 7.88], [7.61, 10.73, 8.43], [2.83, 4.47, 7.77], [3.52, 6.01, 2.66], [4.58, 7.71, 6.26], [10.7, 9.29, 5.23], [6.83, 7.77, 7.47], [6.79, 5.31, 10.4], [0.67, 8.7, 7.13], [5.52, 5.92, 1.11]], "P": [[10.69, 9.36, 10.49], [0.16, 9.93, 6.35], [8.2, 7.41, 8.09], [11.38, 3.8, 1.88], [6.31, 4.77, 0.34], [5.03, 5.89, 2.67], [0.93, 10.19, 1.25]], "Si": [[6.25, 0.14, 8.51], [8.35, 4.26, 2.59], [10.06, 0.08, 2.93], [1.41, 8.31, 8.52], [4.16, 10.28, 3.56], [4.89, 1.77, 6.49], [9.11, 9.4, 4.74], [4.11, 9.4, 9.38], [11.22, 4.89, 10.73], [3.92, 10.81, 0.69], [5.26, 7.25, 7.63], [0.04, 2.26, 4.33], [9.35, 6.65, 3.96], [1.47, 5.21, 8.16], [0.08, 5.07, 5.48], [7.62, 1.37, 2.47], [4.33, 4.49, 7.13]]}}, "density": {"method": "The volume that VASP's r²SCAN+rVV10 gave after the learned potential's quench.", "known_error": "It was 4% from the measured density (root mean square) in 45 oxide glasses and dense films.", "g_per_cm3": 2.22}, "thermal_conductivity": {"method": "Calculated by the harmonic theory of Allen and Feldman, in r²SCAN+rVV10 without spin, by our plane-wave PAW DFT code. That relaxed the cell's atoms again at its volume, to 0.003 eV/Å, and found its force constants by perturbation theory, at 500 eV and Γ. They were interpolated to 4×4×4 wavevectors, with the long-ranged forces of the Born charges. A mode's diffusivity sums its couplings to the others by the heat flux, and we gave that sum's delta function a Gaussian's standard deviation of 1.5 meV, which is four spacings of the lower half of the modes. The modes have Bose–Einstein statistics, and the structure is frozen at every temperature. Anharmonicity, the long free paths of sound waves, any electrons' heat and a film's interfaces are left out.", "known_error": "It usually reads low, and it failed its check on films. For about 55 bulk oxide glasses at room temperature, it gave a median 0.8 of the measured value, and 0.65 to 1.1 for eight in ten. About a quarter of those were measured as diffusivities, which we multiplied by our own heat capacities. For 19 oxide and nitride films the median was 0.8 too, but that range was 0.5 to 1.6, and it predicted the changes between one laboratory's films no better than assuming none. In–Zn and In–Ga–Zn oxides read 0.45 to 0.75, and no oxide of Hf or Zr could be checked. Other temperatures are nearly unchecked, and the cold values can be much lower still, as Si₃N₄'s was at 100 K.", "at_300_k_w_per_m_k": 0.789, "along_x_y_and_z_at_300_k_w_per_m_k": [0.772, 0.731, 0.865], "by_temperature_w_per_m_k": {"100 K": 0.389, "150 K": 0.542, "200 K": 0.65, "250 K": 0.729, "300 K": 0.789, "400 K": 0.872, "500 K": 0.924, "600 K": 0.959}}, "dielectric_response": {"method": "Perturbation theory in r²SCAN+rVV10 by our DFT code, on a shifted 2×2×2 mesh, with the ions' part from the harmonic modes at Γ. One soft mode can dominate that part in a cell.", "known_error": "These weren't themselves checked against measurements. In 356 oxide cells both constants were a median 2% above those of a method in VASP, whose static constant erred by about 25% against measured oxides. That one was 1.6 to 1.8 times too high for five of nine films with much La or Zr, and only 0.4 to 0.6 of the four highest measured constants, those of Nb₂O₅, SrTa₂O₆, LaLuO₃ and a bismuth borate.", "electronic_dielectric_constant": 2.15, "static_dielectric_constant": 4.23, "mean_born_charges_e": {"Al": 2.68, "O": -1.57, "P": 3.44, "Si": 3.18}}, "run_times": ["r²SCAN+rVV10 relaxation, perturbation theory with a field and Allen–Feldman sums in our DFT code (98 atoms): 444 s on 16 vCPUs (AMD EPYC)."]}